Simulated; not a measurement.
{"formula": "K3Pm3NpS8", "space_group": "R-3m", "property": "effective masses", "method": {"name": "r²SCAN+rVV10 without spin–orbit coupling or phonons, as the bare bands' conductivity masses, averaged over each edge's carriers at 300 K", "program": "Our DFT code and BoltzTraP2 26.3.1"}, "notes": ["A carrier's mass is the harmonic mean over directions.", "The distance to the next band is the least at one k-point, among the states within 0.1 eV of the edge.", "The masses are averaged over magnetic domains.", "Real 4f levels, which are left out, can lie within the gap, and then take the place of a band edge.", "The moments are held in their order, which a real crystal may have lost at 300 K. Another order, even of nearly the same energy, can halve or double a heavy mass.", "Values are capped at 50 mₑ. A heavier mass is only rough, and the interpolation's noise can make it far too light.", "In reality an actinide's 5f bands are much changed by spin–orbit coupling and by correlation, which are left out, so the figures for any edge that is made of them are only a rough guide.", "The remaining notes are on the crystal's structure and ground state.", "Pm is calculated as trivalent, with its 4f electrons held in the core, so their moment and levels are left out. Its PAW file is pslibrary's, regenerated with an added f projector that was set by agreement with VASP.", "A partly filled 5f shell has several states in r²SCAN, and a calculation can end in one that is up to 0.1 eV per atom above the lowest, with another gap and another ranking of the magnetic orders.", "The ground state's moments on neptunium are the spins alone, without the orbital moments that spin–orbit coupling brings. The real moments on neptunium, and their order, may be quite different, or they may vanish.", "r²SCAN puts the filled 5f levels of neptunium too high and the empty ones too low, so the real gap may be much wider than r²SCAN's.", "The ground state's values with spin–orbit coupling are our DFT code's without it, plus the changes that VASP finds in r²SCAN, since our DFT code can't add it with our PAW files that hold 4f electrons in the core.", "r²SCAN+rVV10 can choose the wrong magnetic order, or give one to a crystal that really has none."], "caution": "Some of these results are doubtful; see the notes after them.", "structure": {"cell": {"a": 8.195, "c": 22.11}, "sites": [["K", "9d", 0.5, 0, 0.5], ["Pm", "9e", 0.5, 0, 0], ["Np", "3a", 0, 0, 0], ["S", "6c", 0, 0, 0.2639], ["S", "18h", 0.1603, 0.8397, 0.0672]], "relaxed_in": "r²SCAN+rVV10", "starting_structure": "a calculated one from the Alexandria database"}, "values": {"electron_mass_mₑ": 4.1, "electron_masses_by_direction_mₑ": {"in the ab plane": 2.8, "along c": "over 50"}, "electron_density_of_states_mass_mₑ": 7.0, "effective_density_of_conduction_states_at_300_K_per_cm3": 4.7e+20, "distance_to_the_next_conduction_band_of_its_spin_eV": 0.03, "hole_mass_mₑ": 12, "hole_masses_by_direction_mₑ": {"in the ab plane": 14, "along c": 9.3}, "hole_density_of_states_mass_mₑ": 6.4, "effective_density_of_valence_states_at_300_K_per_cm3": 4e+20, "distance_to_the_next_valence_band_of_its_spin_eV": 0.17}, "ground_state": {"method": "r²SCAN+rVV10", "program": "our DFT code", "energy_above_hull_meV_per_atom": 31, "magnetic_order_without_4f_moments": "antiferromagnetic"}, "notes_on_the_results": {"notes": ["Electrons: 2.77 mₑ in the ab plane and 1100 along c, with a harmonic mean of 4.15. Their density-of-states mass, with all bands and valleys, is 7.01 mₑ. At the edge's own wavevector, the next band of its spin lies 0.10 eV higher. Among the states within 0.1 eV of the edge, that vertical distance falls to about 0.03 eV.", "HSE06 puts a band edge in another valley, so the masses may differ from these.", "The gap of these bands, 1.10 eV, is well under HSE06's, 2.99, so their edges may be other states than the real ones, or have other shapes.", "The magnetic cell is twice as large as the crystal's primitive cell. That folds the bands, so the next band can be the same one, brought from another wavevector.", "The remaining notes are on the crystal's structure and ground state.", "The spins lie 8.2 Å or more apart and hardly couple, so they would be paramagnetic at all but the lowest temperatures.", "The ground state's band edges weren't searched for again with spin–orbit coupling, so its gap with that may be too wide."], "on_the_method": {"known_error": "We have no test on magnets or on bands as narrow as its electrons' and holes', whose masses depend strongly on the functional, and whose real carriers often hop as small polarons."}}, "run_times": {"this_property": ["Our DFT code, r²SCAN+rVV10 single point with band energies, 5 runs (30 atoms, 64 k-points, spin-polarised): from 49 s (bands at 24 k-points) to 9.7 min (bands at 320 k-points) on 16 vCPUs, summing to 25 min.", "BoltzTraP2, band interpolation and Boltzmann transport (30 atoms, 12 bands, 442 irreducible k-points): 4 s on 4 vCPUs (AMD EPYC).", "Together these used 6.7 vCPU-hours."]}}